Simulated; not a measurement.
{"formula": "LiReO3", "space_group": "R3c", "property": "plasma frequency and Fermi velocity", "method": {"name": "r²SCAN", "program": "The DFT code and BoltzTraP2 26.3.1", "known_error": "In our tests on 28 metals, its plasma frequencies missed the measured ones by 13% in the median and were mostly too high, most of all in the magnets Fe and FeSn, at 1.7 and 2.6 times the measured."}, "notes": ["BoltzTraP2 interpolated the bands from 5834 irreducible k-points. The sums over the Fermi surface are at 300 K, without spin–orbit coupling, averaged over magnetic domains. The plasma frequency is Drude's, unscreened. All electrons are taken to have one mean free path λ, which isn't calculated. Correlations that make electrons heavier are left out.", "These are the figures of the magnetic order that is given, and can change much with that order.", "The remaining notes are on the crystal's structure and ground state.", "Without a U, r²SCAN can turn an insulating oxide or halide with moments into a metal.", "The magnetic orders were compared without spin–orbit coupling, which is strong on Re, and can change which is lowest.", "r²SCAN can give a metal moments that are too large, or that the real one lacks, and can choose the wrong order."], "caution": "The crystal's structure or ground state is in some doubt; see the notes after the results.", "structure": {"cell": {"a": 5.067, "c": 13.508}, "sites": [["Li", "6a", 0, 0, 0], ["Re", "6a", 0, 0, 0.2151], ["O", "18b", 0.0512, 0.3379, 0.295]], "relaxed_in": "r²SCAN", "starting_structure": "a calculated one from the Materials Project"}, "values": {"plasma_frequency_eV": 2.36, "rms_fermi_velocity_1e5_m_per_s": 2.2, "resistivity_times_mean_free_path_1e-16_ohm_m2": 22.2, "lowest_plasma_frequency_eV": 2.12, "highest_plasma_frequency_eV": 2.77, "resistivity_times_mean_free_path_along_best_axis_1e-16_ohm_m2": 17.2, "resistivity_times_mean_free_path_along_worst_axis_1e-16_ohm_m2": 25.9}, "ground_state": {"method": "r²SCAN", "program": "dft", "energy_above_hull_meV_per_atom": 65, "magnetic_order": "antiferromagnetic"}, "notes_on_the_results": {"notes": ["The plasma frequency is 2.12 eV in the ab plane and 2.77 along c, with a root mean square of 2.36. On their own k-mesh, these sums have 0.44 states per eV and atom at the Fermi level.", "The resistivity times λ is 25.9 × 10⁻¹⁶ Ω m² in the ab plane and 17.2 along c, with a harmonic mean of 22.2.", "The remaining notes are on the crystal's structure and ground state.", "In its magnetic order, a distortion strains the crystal by up to 0.4% and shifts atoms by up to 0.02 Å, which is averaged out in the structure that is given."]}, "run_times": {"this_property": ["r²SCAN single point with band energies, 18 runs (20 atoms, 512 k-points, spin-polarised): from 57 s (bands at 108 k-points) to 2.6 min (bands at 729 k-points) on 16 vCPUs (AMD EPYC), summing to 30 min.", "BoltzTraP2, band interpolation and Boltzmann transport, 4 runs (20 atoms, 14 bands): from 4 s (108 irreducible k-points) to 24 s (2,115 irreducible k-points) on 4 vCPUs (AMD EPYC), summing to 39 s.", "BoltzTraP2, band interpolation and Boltzmann transport (20 atoms, 14 bands, 5,834 irreducible k-points): 87 s on 32 vCPUs (Intel Xeon).", "Together these used 8.7 vCPU-hours."]}}